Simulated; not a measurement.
{"step": "Al(C2H5)3I* + Cu* → Al(C2H5)2I* + Cu(C2H5)*", "face": "θ-CuAl₂(101)", "about": "Part of a network of reactions for the thermal atomic layer deposition of CuAl2 on itself. The slab was cut from the crystal at rev-vdW-DF2's lattice (a = 6.044, c = 4.870 Å), and is 6.3 Å thick, with its lowest 42% of atoms held and Al and Cu outermost. In rev-vdW-DF2 its surface energy is 20% above that of the lowest face that was tried, (001), at chemical potentials midway between those of the film's equilibria with its two neighbouring solids. In rev-vdW-DF2's tests of this slab with Cl, CO and an adatom, a finer k-mesh than the energies' moved an energy of adsorption by up to 0.03 eV (2.5%), a wider cell (where the site was the same) by 0.01 eV (1.1%), and more held layers by 0.11 eV (10.4%), where the percentages are of those energies' mean size. By rev-vdW-DF2's static energies this ending would take up more Al even at the film's Al-poor limit, so a lone fragment here binds to a face that would probably be partly covered. The film is taken to be this form of the crystal, though it may grow in another, or be amorphous.", "method": "Plane-wave PAW DFT in our DFT code. rev-vdW-DF2 made the structures and vibrations, from starts that learned potentials proposed, and r²SCAN+rVV10, optB88-vdW and RPBE are single points on those structures. optB88-vdW is close kin to rev-vdW-DF2, so their agreement shows little, and RPBE has no dispersion, so it binds large fragments too weakly. A star marks what is adsorbed. Each fragment is alone in its cell on a clean face, where a film that grows is crowded and rough. Energies are electronic, with no zero-point energy unless they say so. The slab is Al48Cu24, with its lowest 30 atoms held, in a cell of 1.41 nm² by 27.5 Å, with a dipole correction. Its k-mesh is 2×2 shifted for structures and 3×3 shifted for energies, which are extrapolated from a Gaussian smearing of 0.2 eV. Each energy had a search for lower electronic states. rev-vdW-DF2's also tested for a magnet, and the other methods have spin only where it found one. Wavenumbers are with the slab held still, so by the reduced mass the stretch of a bond to one of its atoms is too low, by up to about half where that atom is much the lighter. Reactants and products are each at their lowest found, and apart, from runs that aren't among those timed here. Atoms count as bonded within 1.22 times the sum of their covalent radii plus 0.1 Å, and hollows of different stacking aren't told apart.", "search": "The learned potential PET-MAD began 36 scans and 80 guesses with the bonds half made, and refined the lowest, which it also tried at 24 other places. Another learned potential climbed from 32 copies of the lowest tops. DFT tried 4 of the lowest paths, and a lower one may exist. Moves between sites and conformers are taken to be faster than the step. One calculator jumped between all these structures, which is the likely cause of any warning on its trajectory's energy.", "known_errors": ["Against 15 barriers of small molecules on Ru, Rh, Ir and NiAl, derived from measurements (three are those of functionals that match molecular beams, one of them RPBE), the mean absolute error was 0.41 eV (46% of the mean size) in rev-vdW-DF2, 0.50 (55%) in r²SCAN+rVV10, 0.35 (39%) in optB88-vdW and 0.16 (18%) in RPBE. On average rev-vdW-DF2 put the 7 from the gas 0.56 eV (77%) too low, the 5 splittings on the surface 0.29 eV (31%) too low and the 3 recombinations 0.28 eV (22%) too high. In rev-vdW-DF2, 29 differences between them of over 0.2 eV (0.87 on average) were 58% off, and 86% had the right sign. So rev-vdW-DF2 missed our pass mark (0.2 eV and 25%, with differences under 50% off and 85% right in sign). RPBE met it. Trends between faces are barely tested. No measured case had a halogen, a precursor or a large ligand, or was on Mo or a silicide.", "In all 26 whole reactions that were checked against tabulated enthalpies (of metal halides, carbonyls and RuO₄), all four methods put the way from the gaseous precursor to the film too far uphill, by a mean 1.6 to 1.9 eV a molecule (47% to 57% of the mean size). Their spread doesn't show this error, and how it's shared among the steps is unknown.", "A random 162 steps were searched again on PET-MAD alone, about three times as hard and from another seed. In rev-vdW-DF2 its top was over 0.1 eV lower (about 14% of a typical barrier) in 24, and that much higher in 11. Only 10 of the lower ones were converged saddles that lead to the products, and those were at most 0.5 eV lower.", "As a test of the program alone, VASP made r²SCAN+rVV10 single points on the same structures for 1099 steps of smaller fragments without spin. Its barriers differed from our DFT code's by a mean 0.004 eV (0.6% of their mean size), and by at most 0.03."], "outcome": "On the lowest proposed path DFT couldn't converge this step's saddle, so the barrier is only an estimate, which may be too high or too low. The top is no stationary point: DFT relaxed it with its reacting coordinates held where PET-MAD's path was highest, and with springs on any other bond within the adsorbate that was about to part. ", "reaction_energy_eV": {"rev-vdW-DF2": -0.54, "r²SCAN+rVV10": -0.82, "optB88-vdW": -0.45, "RPBE": -0.34, "range": "0.48 eV, 89% of their mean size (0.37 eV without RPBE)", "signs": "agree"}, "in_rev-vdW-DF2": {"apart": {"Al(C2H5)3I*": "I to 1 Al and 1 Cu", "Cu*": "Cu to 5 Al and 1 Cu", "Al(C2H5)2I*": "Al to 1 Al and 1 Cu; I to 1 Al and 1 Cu", "Cu(C2H5)*": "Cu to 5 Al and 1 Cu; C to 1 Al"}, "at_the_top": {"bonds_to_the_slab_Å": {"C9–Al(s)": [2.24], "Cu24–Al(s)": [2.43, 2.45, 2.55, 2.6, 2.8], "Cu24–Cu(s)": [2.54]}, "own_bonds_Å": {"Al1–C2": 1.97, "C2–C5": 1.53, "C9–C12": 1.53, "Al1–C16": 1.96, "C16–C19": 1.53, "Al1–I23": 2.58, "C9–Cu24": 2.19}, "bader_charge_e": -1.38, "bader_charges_e": {"Al1": 2.14, "C2": -0.69, "C5": 0.03, "C9": -0.56, "C12": 0.02, "C16": -0.68, "C19": 0.04, "I23": -0.68, "Cu24": -0.78}, "work_function_eV": {"clean": 4.6, "with_it": 3.98}, "d_band_centre_of_the_bonded_atoms_when_clean_eV": -3.3, "largest_move_of_a_slab_atom_Å": 0.16, "wavenumbers_cm-1": "5 20 22 24 30 45 55 68 87 89 94 103 113 129 139 150 154 188 204 226 230 238 267 288 363 506 529 582 595 636 859 894 901 905 934 941 987 993 996 1082 1177 1178 1180 1211 1214 1357 1358 1369 1381 1387 1394 1427 1428 1436 1442 1450 1456 2781 2826 2895 2902 2907 2921 2927 2931 2937 2958 2980 2984 2984 2999 3004"}}, "doubts": ["Some of these results are doubtful; see the notes after them."], "notes_on_the_results": {"doubts": ["Al(C2H5)2I* is 0.25 eV higher in rev-vdW-DF2 in the lowest pose found with no bond past the usual limit."]}, "run_times": ["a search for a fragment's poses with the learned potential PET-MAD (95 atoms): 744 s on 16 vCPUs (Intel Xeon).", "a search for a step's saddles with the learned potential PET-MAD (96 atoms): 3,687 s on 16 vCPUs (AMD EPYC).", "rev-vdW-DF2 search for a saddle and its ends in our DFT code, with the learned potential PET-MAD choosing the steps (96 atoms): 2,827 s on 16 vCPUs (AMD EPYC).", "rev-vdW-DF2 relaxation of a slab in our DFT code (72 atoms): 53 s on 16 vCPUs (Intel Xeon).", "rev-vdW-DF2 single point on a slab in our DFT code, with a search for lower electronic states, 3 runs (72 to 96 atoms): 17 to 367 s each on 16 vCPUs (AMD EPYC, Intel Xeon).", "r²SCAN+rVV10 single point on a slab in our DFT code, with a search for lower electronic states, 2 runs (72 to 96 atoms): 170 to 266 s each on 16 vCPUs (AMD EPYC, Intel Xeon).", "optB88-vdW single point on a slab in our DFT code, with a search for lower electronic states, 2 runs (72 to 96 atoms): 40 to 72 s each on 16 vCPUs (AMD EPYC).", "RPBE single point on a slab in our DFT code, with a search for lower electronic states, 2 runs (72 to 96 atoms): 37 to 46 s each on 16 vCPUs (AMD EPYC).", "searches for saddles and their ends with a learned potential, and not DFT (96 atoms): 13 s on one shared H100.", "rev-vdW-DF2 force constants of an adsorbate by finite differences in our DFT code, 4 runs (96 atoms): 748 to 820 s each on 16 vCPUs (AMD EPYC, Intel Xeon)."]}